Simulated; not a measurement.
{"material": "PdTe on ZnS(110)", "family": "metallic compounds on III–V and II–VI semiconductors", "design": {"semiconductor": "ZnS", "face": "(110)", "contact": "PdTe"}, "name": "PdTe on ZnS(110)", "semiconductor": "ZnS", "semiconductor_face": "(110)", "contact": "PdTe", "contact_structure": "relaxed from COD 1538227", "contact_space_group": "P6_3/mmc", "spin": "none, so any magnetic order is left out", "terminating_element": null, "segregated_element": null, "method": "Periodic cells of alternating semiconductor and contact, each with two interfaces and its own orientation of the contact, which takes the strain. The learned potential PET-MAD chose each cell's endings and arrangement. Our DFT code then relaxed all but the semiconductor's middle in r²SCAN (PAW, 480 eV). A barrier joins r²SCAN's Fermi level to the bulk's HSE06 band edges through the electrostatic potential in that middle, with spin–orbit coupling in the valence edge. It and the interface energy are means of the cell's two interfaces. The interface energy is against the bulk semiconductor and the strained contact, whose strain energy is the learned potential's, at the chemical potentials given, which are in the middle of any range that is left free, and against the pure element for any added atoms. That with no reservoir has each cell at the potentials that favour it least, of those that the two crystals allow. A relaxation has settled once its forces are under 0.12 eV/Å and the next step promises under 0.03 eV, or once they are under 0.35 eV/Å and two steps have gained under 0.03 eV.", "check_against_measurements": {"summary": "This method failed its comparison with measurements on such contacts. Against 47 published barriers of cleanly laid contacts on III–V crystals, nearly all pure metals and two on an antimony-covered face, it was 0.30 eV off (root mean square), and 0.19 eV too low on average. The difference between two contacts on one crystal was 0.22 eV off, which is worse than the 0.17 eV of predicting none, though the difference between two semiconductors under one metal did beat that. These compounds, the ordered alloys and interface energies are unchecked. So these values are this method's, and aren't known to be a real contact's.", "properties": {}}, "notes": ["with one cell, the barrier is that of the arrangement found, and another search could give a different one", "every interface is clean and at 0 K; the search lets the outer 3 to 4 Å of each crystal mix, which for a reactive metal can take up most or all of the contact, as that may be only 11 Å thick", "the search is short and can miss the lowest arrangement, and the barriers have no image lowering or band bending", "the k-mesh is shifted to leave out the zone's centre, so states at a band's very edge aren't sampled; a negative barrier means that the Fermi level lies in the band, and its size is rough", "VASP supplied the band edges' small steps from the k-mesh to the true extrema, and the spin–orbit shift", "the comparison with measurements above has no II–VI crystal; in a separate one, electron barriers on ZnS, ZnTe and CdTe were nearly 0.4 eV too low"], "electron_barrier_eV": 2.03, "hole_barrier_eV": 1.33, "hse06_band_gap_eV": 3.36, "interface_energy_J_per_m2": 0.85, "interface_energy_with_no_reservoir_J_per_m2": 1.02, "values_are": "means over the cells", "cells_without_a_result": 0, "barrier_standard_error_eV": 0.14, "barrier_standard_error_is": "from the 0.14 eV by which such a contact's cells usually scatter", "chemical_potentials_against_the_elements_eV": {"Zn": -0.98, "S": -0.98, "Pd": -0.36, "Te": -0.36}, "cells": [{"contact_face": "(0001)", "contact_strains_percent": [5.2, 3.1], "area_angstrom2": 82.1, "formula": "Pd25S52Te30Zn52", "electron_barrier_eV": 2.03, "hole_barrier_eV": 1.33, "interface_energy_J_per_m2": 0.85, "k_mesh": [4, 4, 1], "largest_force_eV_per_angstrom": 0.051, "relaxation_settled": true, "thickest_mixed_layer_angstrom": 0.0, "contact_atoms": 55, "contact_atoms_over_3.6_angstrom_from_the_semiconductors": 47, "structure_from_the_learned_potential": {"lattice_angstrom": [[-7.62, 0.0, 0.0], [-3.81, -10.776, 0.0], [2.208, 4.377, 41.956]], "species": ["Te", "Te", "Te", "Te", "Te", "Pd", "Pd", "Pd", "Pd", "Pd", "Te", "Te", "Te", "Te", "Te", "S", "S", "S", "S", "Zn", "Zn", "Zn", "Zn", "S", "S", "Zn", "S", "Zn", "S", "Zn", "Zn", "Zn", "Zn", "Zn", "Zn", "S", "S", "S", "S", "S", "S", "S", "S", "Zn", "Zn", "Zn", "Zn", "S", "S", "S", "S", "Zn", "Zn", "Zn", "Zn", "S", "S", "S", "S", "Zn", "Zn", "Zn", "Zn", "S", "S", "S", "S", "Zn", "Zn", "Zn", "Zn", "S", "S", "S", "S", "Zn", "Zn", "Zn", "Zn", "S", "S", "S", "S", "Zn", "Zn", "Zn", "Zn", "S", "S", "S", "S", "Zn", "Zn", "Zn", "Zn", "S", "S", "S", "S", "Zn", "Zn", "Zn", "Zn", "Zn", "Zn", "S", "Zn", "S", "Zn", "S", "S", "Zn", "Zn", "Zn", "Zn", "S", "S", "S", "S", "Te", "Te", "Te", "Te", "Te", "Pd", "Pd", "Pd", "Pd", "Pd", "Te", "Te", "Te", "Te", "Te", "Pd", "Pd", "Pd", "Pd", "Pd", "Te", "Te", "Te", "Te", "Te", "Pd", "Pd", "Pd", "Pd", "Pd", "Te", "Te", "Te", "Te", "Te", "Pd", "Pd", "Pd", "Pd", "Pd"], "cartesian_positions_angstrom": [[-4.138, -10.304, -16.874], [-8.02, -3.834, -16.764], [-8.05, -8.083, -16.744], [-4.179, -1.636, -16.804], [-4.16, -5.969, -16.801], [-6.951, -10.267, -15.43], [-6.882, -1.65, -15.423], [-3.058, -8.126, -15.413], [-3.104, -3.798, -15.405], [-6.936, -5.954, -15.333], [-1.802, -1.64, -14.374], [-9.443, -5.932, -14.286], [-9.439, -10.265, -14.254], [-5.614, -8.192, -14.237], [-5.633, -3.76, -14.105], [-3.828, -1.312, -11.526], [-3.784, -6.615, -11.498], [-7.602, -1.3, -11.491], [-7.643, -6.649, -11.476], [-5.717, -2.62, -11.421], [-5.704, -7.86, -11.379], [-1.908, -2.352, -11.0], [-9.535, -7.741, -10.972], [-5.713, -9.414, -9.617], [-5.718, -4.03, -9.557], [-3.806, -0.017, -9.614], [-9.526, -9.448, -9.48], [-7.624, -0.018, -9.583], [-1.904, -4.053, -9.48], [-3.832, -5.384, -9.553], [-7.598, -5.394, -9.549], [-5.716, -8.104, -7.665], [-5.714, -2.681, -7.648], [-9.524, -8.08, -7.578], [-1.906, -2.688, -7.581], [-3.805, -1.328, -7.643], [-7.624, -1.333, -7.625], [-3.814, -6.736, -7.626], [-7.615, -6.736, -7.618], [-9.524, -9.438, -5.696], [-5.716, -9.423, -5.729], [-5.713, -4.027, -5.729], [-1.906, -4.051, -5.7], [-7.609, -5.387, -5.718], [-3.82, -5.391, -5.72], [-3.804, -0.004, -5.724], [-0.006, 0.0, -5.718], [-7.62, -6.735, -3.81], [-3.81, -6.735, -3.81], [-3.81, -1.347, -3.81], [-7.62, -1.347, -3.81], [-5.715, -2.694, -3.81], [-1.905, -2.694, -3.81], [-5.715, -8.082, -3.81], [-9.525, -8.082, -3.81], [-5.715, -4.041, -1.905], [-1.905, -4.041, -1.905], [-5.715, -9.429, -1.905], [-9.525, -9.429, -1.905], [-3.81, 0.0, -1.905], [0.0, 0.0, -1.905], [-3.81, -5.388, -1.905], [-7.62, -5.388, -1.905], [-3.81, -1.347, 0.0], [-7.62, -1.347, 0.0], [-3.81, -6.735, 0.0], [-7.62, -6.735, 0.0], [-5.715, -8.082, 0.0], [-9.525, -8.082, 0.0], [-1.905, -2.694, 0.0], [-5.715, -2.694, 0.0], [-5.715, -9.429, 1.905], [-9.525, -9.429, 1.905], [-1.905, -4.041, 1.905], [-5.715, -4.041, 1.905], [-3.81, -5.388, 1.905], [-7.62, -5.388, 1.905], [0.0, 0.0, 1.905], [-3.81, 0.0, 1.905], [-3.81, -6.735, 3.81], [-7.62, -6.735, 3.81], [-7.62, -1.347, 3.81], [-3.81, -1.347, 3.81], [-1.905, -2.694, 3.81], [-5.715, -2.694, 3.81], [-9.525, -8.082, 3.81], [-5.715, -8.082, 3.81], [-1.905, -4.052, 5.699], [-5.717, -4.028, 5.729], [-9.526, -9.438, 5.696], [-5.715, -9.424, 5.729], [-0.007, -0.004, 5.726], [-3.804, 0.0, 5.719], [-7.61, -5.391, 5.721], [-3.822, -5.388, 5.719], [-3.817, -6.739, 7.618], [-7.616, -6.739, 7.624], [-3.807, -1.336, 7.624], [-7.626, -1.331, 7.642], [-9.527, -8.083, 7.58], [-1.906, -2.691, 7.582], [-5.717, -2.684, 7.65], [-5.716, -8.108, 7.666], [-3.835, -5.401, 9.552], [-7.599, -5.389, 9.553], [-1.909, -4.061, 9.477], [-3.81, -0.025, 9.585], [-9.526, -9.455, 9.48], [-7.627, -0.024, 9.617], [-5.714, -4.034, 9.559], [-5.72, -9.42, 9.616], [-9.514, -7.747, 10.971], [-1.91, -2.36, 10.994], [-5.731, -7.86, 11.374], [-5.718, -2.622, 11.425], [-3.787, -6.658, 11.479], [-3.831, -1.306, 11.493], [-7.65, -6.617, 11.499], [-7.611, -1.32, 11.528], [-5.804, -3.741, 14.114], [-5.827, -8.175, 14.24], [-9.623, -10.244, 14.259], [-9.623, -5.905, 14.295], [-2.022, -1.617, 14.383], [-4.513, -5.937, 15.346], [-8.324, -3.776, 15.408], [-8.376, -8.104, 15.414], [-4.559, -1.631, 15.433], [-4.489, -10.249, 15.436], [-7.248, -5.939, 16.8], [-7.233, -1.613, 16.812], [-3.366, -8.063, 16.744], [-3.404, -3.807, 16.774], [-7.27, -10.276, 16.869], [-4.766, -1.587, 18.247], [-4.798, -10.289, 18.223], [-8.598, -8.076, 18.22], [-4.765, -5.914, 18.174], [-8.613, -3.799, 18.206], [-9.765, -10.222, 19.607], [-5.938, -8.092, 19.574], [-2.144, -5.929, 19.603], [-5.936, -3.768, 19.577], [-2.148, -1.643, 19.623], [-4.614, -1.648, 21.018], [-4.628, -10.223, 20.986], [-8.418, -8.114, 20.978], [-4.612, -5.92, 20.958], [-8.429, -3.779, 20.974], [-7.087, -10.228, 22.396], [-3.273, -8.103, 22.335], [-7.067, -5.902, 22.335], [-3.282, -3.779, 22.391], [-7.082, -1.616, 22.335], [-4.419, -1.591, 23.798], [-4.397, -10.262, 23.752], [-8.219, -8.025, 23.73], [-4.399, -5.972, 23.733], [-8.216, -3.749, 23.736]]}, "structure_relaxed_in_r2scan": {"lattice_angstrom": [[-7.62, 0.0, 0.0], [-3.81, -10.776, 0.0], [2.312, 4.333, 41.949]], "species": ["Te", "Te", "Te", "Te", "Te", "Pd", "Pd", "Pd", "Pd", "Pd", "Te", "Te", "Te", "Te", "Te", "S", "S", "S", "S", "Zn", "Zn", "Zn", "Zn", "S", "S", "Zn", "S", "Zn", "S", "Zn", "Zn", "Zn", "Zn", "Zn", "Zn", "S", "S", "S", "S", "S", "S", "S", "S", "Zn", "Zn", "Zn", "Zn", "S", "S", "S", "S", "Zn", "Zn", "Zn", "Zn", "S", "S", "S", "S", "Zn", "Zn", "Zn", "Zn", "S", "S", "S", "S", "Zn", "Zn", "Zn", "Zn", "S", "S", "S", "S", "Zn", "Zn", "Zn", "Zn", "S", "S", "S", "S", "Zn", "Zn", "Zn", "Zn", "S", "S", "S", "S", "Zn", "Zn", "Zn", "Zn", "S", "S", "S", "S", "Zn", "Zn", "Zn", "Zn", "Zn", "Zn", "S", "Zn", "S", "Zn", "S", "S", "Zn", "Zn", "Zn", "Zn", "S", "S", "S", "S", "Te", "Te", "Te", "Te", "Te", "Pd", "Pd", "Pd", "Pd", "Pd", "Te", "Te", "Te", "Te", "Te", "Pd", "Pd", "Pd", "Pd", "Pd", "Te", "Te", "Te", "Te", "Te", "Pd", "Pd", "Pd", "Pd", "Pd", "Te", "Te", "Te", "Te", "Te", "Pd", "Pd", "Pd", "Pd", "Pd"], "cartesian_positions_angstrom": [[-4.224, -10.297, -16.882], [-8.094, -3.82, -16.763], [-8.1, -8.089, -16.76], [-4.261, -1.632, -16.82], [-4.254, -5.96, -16.798], [-6.941, -10.284, -15.422], [-6.87, -1.646, -15.41], [-3.04, -8.12, -15.405], [-3.082, -3.798, -15.385], [-6.898, -5.957, -15.336], [-1.769, -1.636, -14.37], [-9.399, -5.919, -14.287], [-9.409, -10.242, -14.244], [-5.576, -8.213, -14.248], [-5.591, -3.749, -14.116], [-3.805, -1.306, -11.529], [-3.771, -6.625, -11.504], [-7.592, -1.298, -11.491], [-7.632, -6.663, -11.475], [-5.699, -2.592, -11.379], [-5.691, -7.857, -11.329], [-1.892, -2.368, -10.991], [-9.526, -7.763, -10.972], [-5.706, -9.422, -9.604], [-5.711, -4.034, -9.556], [-3.798, -0.02, -9.607], [-9.52, -9.46, -9.483], [-7.618, -0.021, -9.573], [-1.898, -4.062, -9.48], [-3.826, -5.39, -9.556], [-7.593, -5.397, -9.548], [-5.712, -8.102, -7.656], [-5.711, -2.681, -7.642], [-9.521, -8.081, -7.577], [-1.904, -2.692, -7.578], [-3.802, -1.334, -7.645], [-7.623, -1.339, -7.627], [-3.812, -6.739, -7.631], [-7.611, -6.74, -7.622], [-9.523, -9.44, -5.7], [-5.714, -9.426, -5.729], [-5.712, -4.031, -5.73], [-1.905, -4.054, -5.701], [-7.608, -5.39, -5.718], [-3.819, -5.394, -5.722], [-3.803, -0.006, -5.724], [-0.005, -0.002, -5.718], [-7.62, -6.735, -3.81], [-3.81, -6.735, -3.81], [-3.81, -1.347, -3.81], [-7.62, -1.347, -3.81], [-5.715, -2.694, -3.81], [-1.905, -2.694, -3.81], [-5.715, -8.082, -3.81], [-9.525, -8.082, -3.81], [-5.715, -4.041, -1.905], [-1.905, -4.041, -1.905], [-5.715, -9.429, -1.905], [-9.525, -9.429, -1.905], [-3.81, 0.0, -1.905], [0.0, 0.0, -1.905], [-3.81, -5.388, -1.905], [-7.62, -5.388, -1.905], [-3.81, -1.347, 0.0], [-7.62, -1.347, 0.0], [-3.81, -6.735, 0.0], [-7.62, -6.735, 0.0], [-5.715, -8.082, 0.0], [-9.525, -8.082, 0.0], [-1.905, -2.694, 0.0], [-5.715, -2.694, 0.0], [-5.715, -9.429, 1.905], [-9.525, -9.429, 1.905], [-1.905, -4.041, 1.905], [-5.715, -4.041, 1.905], [-3.81, -5.388, 1.905], [-7.62, -5.388, 1.905], [0.0, 0.0, 1.905], [-3.81, 0.0, 1.905], [-3.81, -6.735, 3.81], [-7.62, -6.735, 3.81], [-7.62, -1.347, 3.81], [-3.81, -1.347, 3.81], [-1.905, -2.694, 3.81], [-5.715, -2.694, 3.81], [-9.525, -8.082, 3.81], [-5.715, -8.082, 3.81], [-1.905, -4.055, 5.701], [-5.718, -4.031, 5.731], [-9.527, -9.44, 5.7], [-5.716, -9.426, 5.729], [-0.007, -0.006, 5.725], [-3.806, -0.002, 5.717], [-7.611, -5.394, 5.722], [-3.822, -5.39, 5.718], [-3.82, -6.739, 7.623], [-7.619, -6.74, 7.631], [-3.807, -1.339, 7.626], [-7.629, -1.334, 7.647], [-9.53, -8.081, 7.578], [-1.906, -2.692, 7.576], [-5.719, -2.681, 7.644], [-5.718, -8.103, 7.657], [-3.839, -5.397, 9.549], [-7.605, -5.389, 9.554], [-1.914, -4.064, 9.477], [-3.813, -0.02, 9.572], [-9.532, -9.46, 9.484], [-7.635, -0.019, 9.61], [-5.72, -4.033, 9.559], [-5.726, -9.42, 9.607], [-9.525, -7.762, 10.973], [-1.92, -2.371, 10.986], [-5.744, -7.847, 11.325], [-5.732, -2.589, 11.384], [-3.799, -6.662, 11.476], [-3.838, -1.299, 11.488], [-7.664, -6.62, 11.503], [-7.63, -1.308, 11.533], [-5.844, -3.724, 14.133], [-5.878, -8.193, 14.252], [-9.657, -10.233, 14.252], [-9.672, -5.891, 14.297], [-2.058, -1.614, 14.378], [-4.552, -5.937, 15.344], [-8.365, -3.763, 15.399], [-8.414, -8.089, 15.392], [-4.57, -1.616, 15.425], [-4.506, -10.256, 15.426], [-7.202, -5.931, 16.801], [-7.201, -1.604, 16.853], [-3.353, -8.062, 16.752], [-3.362, -3.787, 16.771], [-7.239, -10.265, 16.875], [-4.686, -1.563, 18.241], [-4.71, -10.278, 18.221], [-8.537, -8.073, 18.197], [-4.721, -5.906, 18.168], [-8.518, -3.782, 18.204], [-9.737, -10.199, 19.629], [-5.894, -8.084, 19.579], [-2.108, -5.91, 19.598], [-5.9, -3.75, 19.582], [-2.131, -1.63, 19.615], [-4.619, -1.641, 21.025], [-4.627, -10.221, 20.994], [-8.401, -8.089, 20.965], [-4.58, -5.918, 20.95], [-8.428, -3.764, 20.971], [-7.103, -10.233, 22.378], [-3.271, -8.115, 22.333], [-7.063, -5.92, 22.328], [-3.29, -3.795, 22.374], [-7.098, -1.632, 22.335], [-4.424, -1.626, 23.798], [-4.456, -10.277, 23.761], [-8.256, -8.049, 23.732], [-4.483, -5.981, 23.73], [-8.246, -3.787, 23.736]]}}], "notes_on_the_results": {"notes": ["the search could add or remove atoms at the chemical potentials given, as if from a reservoir, and the interface energy includes what that gained; had the two crystals been their only source, with pure elements left over, the same cells would give 1.02 J/m², or less if those elements reacted in turn", "the calculated gap is 0.2 to 0.4 eV narrower than the measured one"]}, "run_times": ["structure search with the learned potential PET-MAD (159 atoms): 932 s on 16 vCPUs (AMD EPYC).", "r²SCAN relaxation in our DFT code (159 atoms): 351 s on 16 vCPUs (Intel Xeon).", "r²SCAN single point in our DFT code (159 atoms): 824 s on 60 vCPUs (Intel Xeon)."]}